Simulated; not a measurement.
{"formula": "Hf2S", "space_group": "P6_3/mmc", "property": "electric field gradients and quadrupole couplings", "method": {"name": "r²SCAN", "program": "dft", "known_error": "In our tests on 74 crystals, 83 quadrupole couplings of various elements lay typically 10% from the measured ones, and within 25% four times in five, though small ones can be far off."}, "notes": ["The gradients are for atoms at rest. Vzz is the tensor's principal value of largest size. A coupling is the size of eQVzz/h, for the isotope's tabulated quadrupole moment Q (Stone, IAEA, INDC(NDS)-0833, 2021).", "Spin–orbit coupling is left out, which can move the gradients at and beside Hf. In our tests it moved some heavy elements' by next to nothing, and Bi's in Bi₂Se₃ by over half."], "caution": "Some of these results are doubtful; see the notes after them.", "values": {"sites": {"Hf": {"Vzz_1e21_V_per_m2": -0.76, "asymmetry": 0.0, "isotope": "177Hf", "quadrupole_coupling_size_MHz": 62.3, "highest_NQR_line_MHz": 13.4}, "S": {"Vzz_1e21_V_per_m2": 1.96, "asymmetry": 0.0, "Vzz_axis": "along c", "isotope": "33S", "quadrupole_coupling_size_MHz": 3.29, "highest_NQR_line_MHz": 1.64}}}, "structure": {"cell": {"a": 3.381, "c": 11.739}, "sites": [["Hf", "4f", "1/3", "2/3", 0.1005], ["S", "2b", 0, 0, 0.25]], "relaxed_in": "r²SCAN", "starting_structure": "a calculated one from the Materials Project"}, "ground_state": {"method": "r²SCAN", "program": "dft", "energy_above_hull_meV_per_atom": 0, "magnetic_order": "none"}, "notes_on_the_results": {"notes": ["By Löwdin's projections, S's p orbital along the axis of Vzz holds 1.52 electrons, and the two across it 1.55 each on average. These counts move charge from anions to cations, so they compare only between sites with like neighbours, and to about 0.03 electron. So small an imbalance says little about the gradient.", "At Hf, a coarser mesh of k-points may change the gradient by up to a quarter, or by 0.04 × 10²¹ V/m² where it is small."]}, "run_times": {"this_property": ["r²SCAN single point with electric field gradients, 2 runs (6 atoms): 12 s (2,166 k-points) and 16 s (4,032 k-points) on 4 vCPUs (AMD EPYC).", "r²SCAN single point (6 atoms, 1,125 k-points): 10 s on 4 vCPUs (AMD EPYC).", "Together these used 2.5 vCPU-minutes."]}}